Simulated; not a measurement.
{"fragment": "MoI3", "formula": "MoI3", "face": "Mo(110)", "about": "Part of a network of reactions for the thermal atomic layer deposition of Mo on itself. The slab was cut from the crystal at rev-vdW-DF2's lattice (a = 3.149 Å), and is 6.7 Å thick, with its lowest 50% of atoms held. In rev-vdW-DF2's tests of this slab with Cl, CO and an adatom, a finer k-mesh than the energies' moved an energy of adsorption by up to 0.03 eV (1.5%), a wider cell (where the site was the same) by 0.02 eV (0.8%), and more held layers by 0.02 eV (0.9%), where the percentages are of those energies' mean size. ", "method": "Plane-wave PAW DFT. rev-vdW-DF2 made the structures and vibrations, from starts that learned potentials proposed, and r²SCAN+rVV10, optB88-vdW and RPBE are single points on those structures. optB88-vdW is close kin to rev-vdW-DF2, so their agreement shows little, and RPBE has no dispersion, so it binds large fragments too weakly. A star marks what is adsorbed. Each fragment is alone in its cell on a clean face, where a film that grows is crowded and rough. Energies are electronic, with no zero-point energy unless they say so. The slab is Mo64, with its lowest 32 atoms held, in a cell of 1.12 nm² by 25 Å, with a dipole correction. Its k-mesh is 2×2 shifted for structures and 3×3 for energies, which are extrapolated from a Gaussian smearing of 0.2 eV. Each energy had a search for lower electronic states. rev-vdW-DF2's also tested for a magnet, and the other methods have spin only where it found one. Free molecules and solids were relaxed in rev-vdW-DF2 too, in cells and meshes of their own, and each method has one cutoff for them and the slab. Atoms count as bonded within 1.22 times the sum of their covalent radii plus 0.1 Å, and hollows of different stacking aren't told apart. Wavenumbers are with the slab held still, so by the reduced mass the stretch of a bond to one of its atoms is too low, by up to about half where that atom is much the lighter.", "search": "The learned potential PET-MAD relaxed 112 starts, which were made by docking it at random sites. It then tried 64 changes to the lowest. Another learned potential relaxed 144 more starts. DFT relaxed 8 of the proposed structures. Its state came from none of those searches' starts, but from a second search or a saddle's descent.", "known_errors": ["Against 9 binding energies of H, O and small molecules on Ru, Rh and Ir, derived from measurements, the mean absolute error was 0.33 eV (29% of the mean size) in rev-vdW-DF2, 0.49 (43%) in r²SCAN+rVV10, 0.33 (29%) in optB88-vdW and 0.29 (25%) in RPBE. In rev-vdW-DF2, all of them were too strong. RPBE's error is mostly that of NH₃ and two alkanes, which it binds too weakly or not at all. In rev-vdW-DF2, 7 differences between them of over 0.2 eV (0.61 on average) were 25% off, and 100% had the right sign. So rev-vdW-DF2 missed our pass mark (0.2 eV and 25%, with differences under 50% off and 85% right in sign). Trends between faces are barely tested. No measured case had a halogen, a precursor or a large ligand, or was on Mo or a compound.", "In all 26 whole reactions that were checked against tabulated enthalpies (of metal halides, carbonyls and RuO₄), all four methods put the way from the gaseous precursor to the film too far uphill, by a mean 1.6 to 1.9 eV a molecule (47% to 57% of the mean size). Their spread doesn't show this error, and how it's shared among the steps is unknown.", "A random 75 early fragments were searched again, about three times as hard and from another seed. In rev-vdW-DF2 that found a state over 0.1 eV lower (3% of a mean formation energy) in 6 of them, by at most 0.8 eV. The larger ones among them had had about 50 to 65 starts on PET-MAD, where later ones have 112."], "first_starts_that_became_something_else_on_PET-MAD": {"MoI2* + I*": 43, "MoI* + 2 I*": 40, "Mo* + 3 I*": 23}, "adsorption_energy_eV": {"reaction": "MoI3(g) → MoI3*", "unpaired_electrons_in_the_gas": 3, "rev-vdW-DF2": -7.2, "r²SCAN+rVV10": -7.3, "optB88-vdW": -6.96, "RPBE": -5.0, "range": "2.30 eV, 35% of their mean size (0.34 eV without RPBE)", "signs": "agree"}, "formation_energy_eV": {"reaction": "Mo(solid) + 3 HI(g) → MoI3* + 1.5 H2(g)", "rev-vdW-DF2": -6.32, "r²SCAN+rVV10": -6.88, "optB88-vdW": -6.37, "RPBE": -4.65, "range": "2.23 eV, 37% of their mean size (0.56 eV without RPBE)", "signs": "agree"}, "desorption": {"about": "Whole, by detailed balance with an ideal gas, assuming that every collision sticks with no barrier, on 15 sites a nm². It may react sooner. The adsorbate's atoms vibrate harmonically on a rigid slab, with imaginary modes and those under 50 cm⁻¹ raised to that, which understates the entropy of what is loosely bound.", "°C": [200, 300, 400], "rev-vdW-DF2_zero_point_change_on_adsorbing_eV": 0.02, "free_energy_of_adsorption_at_10_Pa_eV": {"rev-vdW-DF2": [-5.69, -5.39, -5.1], "r²SCAN+rVV10": [-5.79, -5.49, -5.2], "optB88-vdW": [-5.45, -5.15, -4.86], "RPBE": [-3.5, -3.2, -2.9]}, "log10_rate_constant_per_s": {"rev-vdW-DF2": [-57.1, -43.9, -34.7], "r²SCAN+rVV10": [-58.1, -44.8, -35.4], "optB88-vdW": [-54.5, -41.8, -32.9], "RPBE": [-33.7, -24.6, -18.2], "range": [24.4, 20.2, 17.2], "range_without_RPBE": [3.6, 3.0, 2.5]}}, "in_rev-vdW-DF2": {"bonded": "Mo to 4 Mo; I to 3 Mo (×3)", "bonds_to_the_slab_Å": {"Mo1–Mo(s)": [2.44, 2.55, 2.55, 3.29], "I2–Mo(s)": [2.92, 2.94, 2.95], "I3–Mo(s)": [2.89, 2.96, 2.96], "I4–Mo(s)": [2.79, 2.87, 2.98]}, "own_bonds_Å": {"Mo1–I2": 2.83, "Mo1–I3": 2.9}, "bader_charge_e": -1.03, "bader_charges_e": {"Mo1": 0.19, "I2": -0.41, "I3": -0.41, "I4": -0.4}, "work_function_eV": {"clean": 4.84, "with_it": 4.08}, "d_band_centre_of_the_bonded_atoms_when_clean_eV": -0.21, "largest_move_of_a_slab_atom_Å": 0.13, "wavenumbers_cm-1": "47 50 54 62 72 84 99 107 108 118 169 201", "poses_and_their_eV_above_it_on_the_structures_mesh": [["Mo to 4 Mo; I to 3 Mo (×3)", 0.0], ["Mo to 4 Mo; I to 3 Mo (×3)", 0.15], ["Mo to 4 Mo; I to 3 Mo (×2)", 0.48], ["Mo to 4 Mo; I to 3 Mo (×2)", 0.79]], "structure_Å": "Mo1 0.00 0.00 1.90; I2 0.76 -2.67 2.45; I3 -1.17 2.60 2.47; I4 2.87 1.84 2.38; Mo(s) 2.13 -1.69 0.04; Mo(s) 1.27 0.92 0.03; Mo(s) -0.68 -1.66 0.09; Mo(s) -1.57 0.87 0.09; Mo(s) 0.32 -4.26 0.04; Mo(s) 0.26 3.49 0.03; Mo(s) -2.49 3.48 0.05; Mo(s) 4.04 0.84 0.05; Mo(s) 2.98 3.49 0.03"}, "doubts": ["Some of these results are doubtful; see the notes after them."], "notes_on_the_results": {"doubts": ["It is 0.79 eV higher in rev-vdW-DF2 in the lowest pose found with no bond past the usual limit.", "In DFT 2 of its 8 starts didn't stay whole, and the lowest of those became MoI2* + I*, so this minimum may be a high and short-lived one, whose energy is no guide to how strongly the face binds it."]}, "run_times": ["a search for a fragment's poses with the learned potential PET-MAD (68 atoms): 380 s on 16 vCPUs (AMD EPYC).", "relaxations with a learned potential, and not DFT (68 atoms): 22 s on one shared H100.", "rev-vdW-DF2 relaxation of a slab, 9 runs (64 to 68 atoms): 29 to 547 s each on 16 vCPUs (AMD EPYC, Intel Xeon).", "rev-vdW-DF2 single point on a slab, with a search for lower electronic states, 3 runs (64 to 68 atoms): 20 to 1,045 s each on 16 vCPUs (AMD EPYC, Intel Xeon).", "r²SCAN+rVV10 single point on a slab, with a search for lower electronic states, 2 runs (64 to 68 atoms): 166 to 251 s each on 16 vCPUs (AMD EPYC, Intel Xeon).", "optB88-vdW single point on a slab, with a search for lower electronic states, 2 runs (64 to 68 atoms): 41 to 55 s each on 16 vCPUs (AMD EPYC).", "RPBE single point on a slab, with a search for lower electronic states, 2 runs (64 to 68 atoms): 45 to 164 s each on 16 vCPUs (AMD EPYC, Intel Xeon).", "rev-vdW-DF2 force constants of an adsorbate by finite differences in the DFT code (68 atoms): 447 s on 16 vCPUs (Intel Xeon)."]}